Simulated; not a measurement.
{"formula": "Cd3O2S", "space_group": "Cc", "property": "point defect", "of": {"defect": "Li on Cd's site", "site": ["Cd", "4a", 0.0568, 0.3956, 0.0427]}, "method": {"name": "HSE06 supercell at one k-point, with the atoms held where r²SCAN left them after a search in PBEsol, and corrected for its size", "program": "VASP 6.6.1, with our DFT code for the band gap and the permittivities, and pydefect 0.10.1 for the correction"}, "notes": ["Charges from +1 to −1 were calculated, in a supercell of 48 atoms whose images lie 9.9 Å apart. There, at one mean-value k-point, away from Γ, VASP relaxed twelve defect structures with PBEsol, and then, with r²SCAN, the best at each charge that the defect held. A relaxation stops, often at its first step in the second functional, once it is predicted to gain under 4 meV more in the first or 8 meV in the second, and that gain is counted. One that runs out of steps may have up to 50 meV left. The size correction (after Kumagai and Oba) uses a static permittivity of 10.9 to 11.1 by axis, from our DFT code's perturbation theory with r²SCAN. That functional gives this crystal a direct gap of only 0.42 eV, so the permittivity is a rough one, from a coarse k-mesh that avoids the points of high symmetry. Of three sites it is on the one that is lowest at a charge of −1, by 0.04 and 0.05 eV in PBEsol. Its other charges were started only there, and on another site its levels may differ.", "Only the nearest neighbours are listed, so longer bonds may be left out.", "The remaining notes are on the crystal's structure and ground state.", "The gap of an oxide of Zn, Cd, In or tetravalent Sn in r²SCAN is often half the real one."], "structure": {"cell": {"a": 6.493, "b": 11.371, "c": 6.449, "beta": 108.76}, "sites": [["Cd", "4a", 0, 0.0804, 0], ["Cd", "4a", 0.0561, 0.2263, 0.5059], ["Cd", "4a", 0.0568, 0.3956, 0.0427], ["O", "4a", 0.4116, 0.2587, 0.6427], ["O", "4a", 0.4101, 0.4185, 0.1387], ["S", "4a", 0.4112, 0.0903, 0.1324]], "relaxed_in": "r²SCAN", "starting_structure": "a calculated one from the Alexandria database"}, "values": {"host_band_gap_eV": 1.14, "stable_charges": [0, -1], "transition_levels": [{"charges": "0/-1", "above_valence_band_eV": 0.44, "below_conduction_band_eV": 0.7}]}, "ground_state": {"method": "r²SCAN", "program": "our DFT code", "energy_above_hull_meV_per_atom": 88, "magnetic_order": "none"}, "notes_on_the_results": {"notes": ["VASP then ran HSE06 on two of the defect's structures and on the perfect cell, with the atoms held. Those are the states that were stable in r²SCAN or might become so, and the hybrid hasn't tested any other charge. The valence-band top is the perfect cell's highest level, moved by r²SCAN's step from its k-point to the true top, and the gap of 1.1 eV is HSE06's by our DFT code.", "As the Fermi level rises through the gap, the defect's charge goes from 0 to −1. (0/−1) lies 0.44 eV above the valence-band top and 0.70 eV below the conduction-band bottom. No positive state was found to be stable in the gap.", "Counting from the valence-band top, the study from r²SCAN's energies, in the same gap, has (0/−1) at 0.19 eV.", "At a charge of −1, it has 2 O at 1.95 Å and 2 S at 2.45 to 2.57 Å, where Cd had 2 O at 2.19 Å and 2 S at 2.51 to 2.55 Å, and lies 0.3 Å off the site. At a charge of 0, with one unpaired electron and 52% of the atoms' spin on two S, it has 2 O at 1.95 Å and 2 S at 2.50 to 2.56 Å, where Cd had 2 O at 2.19 Å and 2 S at 2.51 to 2.55 Å, and lies 0.3 Å off the site."], "on_the_method": {"known_error": "Only two deep acceptors' levels were checked, which were 0.06 and 0.13 eV deeper than measured."}}, "run_times": {"this_property": ["Our DFT code, r²SCAN single point (12 atoms, 36 k-points): 7 s on 4 vCPUs (AMD EPYC 9R45).", "Our DFT code, HSE06 single point (12 atoms, 80 k-points): 84 s on 16 vCPUs (Intel Xeon).", "Our DFT code, r²SCAN single point with band energies (12 atoms, 100 k-points, bands at 4 k-points): 21 s on 4 vCPUs (Intel Xeon 6975P-C).", "Our DFT code, r²SCAN DFPT permittivity and Born charges with their ground state (12 atoms, 36 k-points): 15 min on 4 vCPUs (Intel Xeon Platinum 8488C).", "Our DFT code, r²SCAN DFPT Γ-point phonons with their ground state (12 atoms, 36 k-points): 75 min on 4 vCPUs (Intel Xeon 6975P-C).", "pydefect, finite-size charge corrections, 12 runs: 2 to 3 s each on 4 vCPUs (Intel Xeon), summing to 25 s.", "Its runs, timed or not, include those on the perfect crystal, and the semilocal search for the defect's structures."]}}